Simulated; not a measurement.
{"formula": "Sc2IrO6", "space_group": "P4_2/mnm", "property": "effective masses", "method": {"name": "r²SCAN without spin–orbit coupling or phonons, as the bare bands' conductivity masses, averaged over each edge's carriers at 300 K", "program": "The DFT code and BoltzTraP2 26.3.1", "known_error": "We have no test on magnets, whose masses depend strongly on the functional."}, "notes": ["A carrier's mass is the harmonic mean over directions.", "The distance to the next band is the least at one k-point, among the states within 0.1 eV of the edge.", "The masses are averaged over magnetic domains.", "Spin–orbit coupling on its heavy atoms can change the masses markedly.", "The moments are held in their order, which a real crystal may have lost at 300 K. Another order, even of nearly the same energy, can halve or double a heavy mass.", "The remaining notes are on the crystal's structure and ground state.", "The ground state's band edges weren't searched for again with spin–orbit coupling, so its gap with that may be too wide. The ground state's two gaps alone don't show whether spin–orbit coupling has inverted the bands.", "The magnetic orders were compared without spin–orbit coupling, which is strong on Ir, and can change which is lowest.", "r²SCAN can choose the wrong magnetic order, or give one to a crystal that really has none."], "caution": "Some of these results are doubtful; see the notes after them.", "structure": {"cell": {"a": 4.741, "c": 9.351}, "sites": [["Sc", "4e", 0, 0, 0.3332], ["Ir", "2a", 0, 0, 0], ["O", "4f", 0.2887, 0.2887, 0], ["O", "8j", 0.3097, 0.3097, 0.3467]], "relaxed_in": "r²SCAN", "starting_structure": "a calculated one from the Alexandria database"}, "values": {"electron_mass_mₑ": 2.0, "electron_masses_by_direction_mₑ": {"in the ab plane": 1.7, "along c": 3.0}, "electron_density_of_states_mass_mₑ": 2.1, "effective_density_of_conduction_states_at_300_K_per_cm3": 7.9e+19, "distance_to_the_next_conduction_band_of_its_spin_eV": 0.05, "hole_mass_mₑ": 1.5, "hole_masses_by_direction_mₑ": {"in the ab plane": 1.2, "along c": 2.9}, "hole_density_of_states_mass_mₑ": 1.6, "effective_density_of_valence_states_at_300_K_per_cm3": 5e+19, "distance_to_the_next_valence_band_of_its_spin_eV": 0.11}, "ground_state": {"method": "r²SCAN", "program": "dft", "energy_above_hull_meV_per_atom": 47, "magnetic_order": "antiferromagnetic"}, "notes_on_the_results": {"notes": ["The gap of these bands, 0.34 eV, is well under HSE06's, 1.52, but HSE06 can overstate the gaps of such compounds, so either may be the nearer.", "The real crystal may be a metal, without these band edges.", "The magnetic cell is twice as large as the crystal's primitive cell. That folds the bands, so the next band can be the same one, brought from another wavevector.", "The remaining notes are on the crystal's structure and ground state.", "Without a U, the gap in r²SCAN of a compound with moments on an open d shell can be several times too narrow."]}, "run_times": {"this_property": ["r²SCAN single point with band energies, 5 runs (36 atoms, 96 k-points, spin-polarised): from 25 s (bands at 36 k-points) to 1.9 min (bands at 320 k-points) on 16 vCPUs (AMD EPYC), summing to 6.2 min.", "BoltzTraP2, band interpolation and Boltzmann transport (36 atoms, 18 bands, 450 irreducible k-points): 7 s on 4 vCPUs (AMD EPYC).", "Together these used 1.7 vCPU-hours."]}}